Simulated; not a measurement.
{"formula": "SmZn5", "space_group": "P6/mmm", "property": "plasma frequency and Fermi velocity", "method": {"name": "r²SCAN", "program": "Our DFT code and BoltzTraP2 26.3.1", "known_error": "In our tests on 28 metals, its plasma frequencies missed the measured ones by 13% in the median and were mostly too high, most of all in the magnets Fe and FeSn, at 1.7 and 2.6 times the measured."}, "notes": ["BoltzTraP2 interpolated the bands from 180 irreducible k-points. The sums over the Fermi surface are at 300 K, without spin–orbit coupling. The plasma frequency is Drude's, unscreened. All electrons are taken to have one mean free path λ, which isn't calculated. Correlations that make electrons heavier are left out.", "The remaining notes are on the crystal's structure and ground state.", "Sm is calculated as trivalent, with its 4f electrons held in the core, so their moment and levels are left out. Its PAW file is pslibrary's, regenerated with an added f projector that was set by agreement with VASP."], "caution": "The crystal's structure or ground state is in some doubt; see the notes after the results.", "values": {"plasma_frequency_eV": 4.78, "rms_fermi_velocity_1e5_m_per_s": 6.94, "resistivity_times_mean_free_path_1e-16_ohm_m2": 15.7, "lowest_plasma_frequency_eV": 4.53, "highest_plasma_frequency_eV": 5.25, "resistivity_times_mean_free_path_along_best_axis_1e-16_ohm_m2": 13.8, "resistivity_times_mean_free_path_along_worst_axis_1e-16_ohm_m2": 16.8}, "structure": {"cell": {"a": 5.318, "c": 4.144}, "sites": [["Sm", "1a", 0, 0, 0], ["Zn", "2c", "1/3", "2/3", 0], ["Zn", "3g", 0.5, 0, 0.5]], "relaxed_in": "r²SCAN", "starting_structure": "a measured one from the Crystallography Open Database"}, "ground_state": {"method": "r²SCAN", "program": "our DFT code", "energy_above_hull_meV_per_atom": 0, "magnetic_order_without_4f_moments": "none"}, "notes_on_the_results": {"notes": ["The plasma frequency is 4.53 eV in the ab plane and 5.25 along c, with a root mean square of 4.78.", "The resistivity times λ is 16.8 × 10⁻¹⁶ Ω m² in the ab plane and 13.8 along c, with a harmonic mean of 15.7.", "The remaining notes are on the crystal's structure and ground state.", "Learned potentials relaxed some other structures of this formula and put them higher, and DFT didn't calculate them, so one may still be lower."]}, "run_times": {"this_property": ["Our DFT code, r²SCAN single point with band energies, 3 runs (6 atoms, 640 k-points): from 9 s (bands at 72 k-points) to 17 s (bands at 320 k-points) on 4 vCPUs (AMD EPYC), summing to 35 s.", "BoltzTraP2, band interpolation and Boltzmann transport, 2 runs (6 atoms, 5 bands): 11 s (72 irreducible k-points) and 13 s (180 irreducible k-points) on 4 vCPUs (Intel Xeon).", "Together these used 3.9 vCPU-minutes."]}}